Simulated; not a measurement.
{"formula": "Gd3PuB24", "space_group": "P4/mmm", "property": "magnetic ground state among collinear orders", "method": {"name": "r²SCAN", "program": "dft", "known_error": "On compounds of Ce, Yb and the actinides in our tests, it told rightly whether a magnet has a net moment or is an antiferromagnet in 29 of 41, and gave moments to 30 of 43 that have no magnetic order."}, "notes": ["The moments are spins alone, and a site's is that within a sphere whose radius is about 0.4 of its atom's shortest bond.", "A label such as Gd1 counts that element's sites, in the structure's order.", "The values with spin–orbit coupling rest on a further run, with no atom moved and the spins started along c. All the others leave it out. A small change in an actinide's spin doesn't show that the coupling matters little.", "A partly filled 5f shell has several states in r²SCAN, and a calculation can end in one that is up to 0.1 eV per atom above the lowest, with another gap and another ranking of the magnetic orders. In our tests, r²SCAN's volumes for metals with moments on plutonium ran from 6% too small to 10% too large.", "The moments on plutonium are the spins alone, without the orbital moment, which opposes the spin and is usually as large or larger. The real moments on plutonium, and their order, may be quite different, and in many such metals they vanish. With five 5f electrons plutonium's real moment is about 1 μB at most, and with six it is zero, so a larger spin here doesn't mean a larger real moment.", "The fillings of the 5f orbitals in these states weren't compared, so some of the difference between them may not be a coupling of the spins.", "DFT can miss strong correlation in the 5f bands of plutonium, so the real states at the Fermi level may be quite different.", "r²SCAN can give a metal moments that are too large, or that the real one lacks, and can choose the wrong order."], "caution": "Some of these results are doubtful; see the notes after them.", "values": {"magnetic_order": "antiferromagnetic", "kind_of_order_is_decided_in_this_method": true, "net_moment_μB_per_formula_unit": 0.0, "site_moments_μB": {"Gd1": [6.98, -6.98], "Gd2": [6.98, -6.98], "Pu": [5.12, -5.12]}, "with_spin_orbit": {"sizes_of_spin_moments_μB": {"Gd": 6.95, "Pu": 4.89}, "net_spin_moment_μB_per_formula_unit": 0.14}, "without_it_on_the_same_k_points": {"sizes_of_spin_moments_μB": {"Gd": 6.99, "Pu": 5.13}, "net_spin_moment_μB_per_formula_unit": 0.0}, "list_of_orders": [{"order": "the ground state's order (spins opposed in half of the Pu–Pu pairs at 4.10 Å, all of the Gd1–Gd2 pairs at 4.13 Å and none of the Gd2–Pu pairs at 4.08 Å)", "energy_meV_per_magnetic_atom": -27}, {"order": "spins opposed in none of the Pu–Pu pairs at 4.10 Å, all of the Gd1–Gd2 pairs at 4.13 Å and all of the Gd2–Pu pairs at 4.08 Å", "energy_meV_per_magnetic_atom": -18.7}, {"order": "spins opposed in half of the Pu–Pu pairs at 4.10 Å, all of the Gd1–Gd2 pairs at 4.13 Å and all of the Gd2–Pu pairs at 4.08 Å", "energy_meV_per_magnetic_atom": -17.7}, {"order": "Gd opposed to Pu (spins opposed in none of the Pu–Pu pairs at 4.10 Å, none of the Gd1–Gd2 pairs at 4.13 Å and all of the Gd2–Pu pairs at 4.08 Å)", "energy_meV_per_magnetic_atom": -13.6}, {"order": "spins opposed in all of the Pu–Pu pairs at 4.10 Å, none of the Gd1–Gd2 pairs at 4.13 Å and none of the Gd2–Pu pairs at 4.08 Å", "energy_meV_per_magnetic_atom": -10.2}, {"order": "parallel spins", "energy_meV_per_magnetic_atom": 0}]}, "structure": {"cell": {"a": 4.104, "c": 16.413}, "sites": [["Gd", "1a", 0, 0, 0], ["Gd", "2g", 0, 0, 0.252], ["Pu", "1b", 0, 0, 0.5], ["B", "2h", 0.5, 0.5, 0.0498], ["B", "2h", 0.5, 0.5, 0.1999], ["B", "2h", 0.5, 0.5, 0.2995], ["B", "2h", 0.5, 0.5, 0.4501], ["B", "8t", 0.1992, 0.5, 0.1249], ["B", "8t", 0.1992, 0.5, 0.3745]], "relaxed_in": "r²SCAN", "starting_structure": "a guess, made by putting other elements into another crystal's structure, and relaxing or resizing it with learned potentials"}, "ground_state": {"method": "r²SCAN", "program": "dft", "energy_above_hull_meV_per_atom": 1}, "notes_on_the_results": {"notes": ["By their coarse meshes of k-points, the list's energies can be several meV off.", "Pu spins are opposed in half of the Pu–Pu pairs at 4.10 Å and in all at 5.80 Å. Gd spins are opposed in half of the Gd1–Gd1 pairs at 4.10 Å and in half of the Gd2–Gd2 pairs at 4.10 Å.", "This is the lowest state found from 13 collinear starts. The list's distances and energies, per Gd or Pu atom, are from rougher runs with fewer k-points, on the structure relaxed from parallel spins. With the two compared states relaxed and with the full k-points, this state lies 26 meV per Gd or Pu atom below parallel spins. The list leaves out further states, from −17.5 up.", "Spin–orbit coupling takes the ground state's density of states at the Fermi level from 0.17 to 0.21 per eV per atom."]}}